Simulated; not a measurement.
{"material": "amorphous Si₅₃Y₃₀La₁₇ oxide", "nominal_atomic_percent": {"La": 6.15, "O": 63.83, "Si": 19.17, "Y": 10.85}, "how_its_cells_were_made": "The learned potential PET-MAD-S 1.6 cooled 6 melts of about 100 atoms (starting temperature 3700 to 4200 K) at 81 to 92 K/ps, with its pressure corrected to DFT's, to 45% of their starting temperature, and then to 300 K in a few ps. VASP, in r²SCAN+rVV10 without spin, then relaxed each glass's atoms and volume at 0 K. Springs kept the hot anions from pairing. So fast a quench leaves more disorder than a real glass has, and the composition may really crystallise or unmix.", "cell": "Number 5 of 6. One cell's values scatter about the glass's.", "atoms_in_the_cell": {"La": 5, "O": 62, "Si": 19, "Y": 11}, "structure": {"method": "A learned potential's quench, last relaxed in r²SCAN+rVV10 by our DFT code.", "cubic_cell_side_angstrom": 10.934, "positions_angstrom": {"La": [[3.9, 3.96, 8.24], [0.65, 2.02, 3.09], [9.47, 8.89, 8.11], [9.93, 1.1, 10.78], [10.25, 3.88, 6.55]], "O": [[4.74, 5.67, 6.97], [9.58, 6.51, 10.28], [7.27, 8.04, 4.8], [2.32, 4.12, 10.27], [8.69, 7.54, 1.45], [4.92, 7.85, 5.74], [3.96, 0.75, 7.32], [4.37, 8.6, 10.9], [1.24, 10.71, 3.41], [9.66, 1.1, 2.11], [1.69, 4.27, 3.7], [1.95, 7.69, 9.79], [2.67, 10.07, 8.93], [10.01, 4.61, 8.74], [4.37, 5.94, 10.0], [3.52, 3.3, 5.6], [9.74, 1.7, 7.55], [0.13, 9.85, 9.71], [7.47, 5.06, 9.74], [0.41, 6.07, 5.57], [5.6, 1.78, 2.9], [2.55, 7.35, 6.69], [5.87, 3.1, 9.25], [8.53, 0.0, 9.18], [3.64, 9.48, 2.52], [4.18, 4.02, 3.01], [6.34, 4.5, 4.99], [7.94, 3.65, 6.82], [3.08, 1.7, 3.28], [8.23, 2.61, 10.08], [0.2, 7.14, 7.99], [9.18, 4.96, 1.67], [2.0, 9.51, 0.59], [3.38, 10.24, 5.03], [6.71, 9.14, 2.01], [7.62, 8.97, 10.41], [1.16, 2.06, 0.64], [0.37, 6.38, 1.12], [8.02, 2.73, 4.17], [8.6, 10.34, 4.36], [7.44, 0.42, 0.56], [3.39, 5.88, 4.68], [3.0, 1.74, 9.56], [5.53, 7.94, 8.59], [9.67, 8.06, 5.86], [8.34, 6.6, 7.89], [1.79, 8.37, 4.05], [6.06, 10.35, 4.54], [5.98, 6.25, 2.77], [10.34, 7.3, 3.53], [0.25, 1.92, 5.45], [3.16, 7.09, 1.73], [6.27, 7.04, 0.25], [7.33, 9.81, 6.8], [6.45, 3.93, 0.92], [1.34, 1.19, 7.73], [3.82, 2.67, 0.88], [1.68, 5.05, 7.62], [8.83, 5.56, 5.0], [6.03, 10.88, 9.13], [10.76, 10.34, 6.44], [6.28, 1.93, 6.1]], "Si": [[2.47, 2.62, 10.85], [3.24, 8.62, 1.13], [5.1, 7.38, 10.01], [3.88, 6.68, 6.06], [6.98, 3.62, 10.34], [2.73, 0.66, 8.36], [4.22, 2.43, 2.43], [9.9, 6.76, 4.98], [7.31, 8.17, 0.88], [0.03, 0.96, 6.76], [3.19, 4.25, 4.36], [1.61, 9.24, 9.93], [1.22, 6.47, 6.98], [7.12, 3.17, 5.47], [7.25, 10.54, 10.13], [8.81, 5.63, 9.09], [2.53, 9.78, 3.77], [9.68, 6.33, 1.02], [7.39, 9.63, 5.19]], "Y": [[7.48, 1.71, 8.09], [6.89, 6.3, 6.24], [1.42, 6.46, 3.09], [4.43, 1.18, 5.08], [0.92, 5.84, 9.82], [7.53, 0.62, 2.74], [5.43, 8.23, 3.52], [5.15, 9.68, 7.47], [4.76, 5.41, 1.2], [10.59, 9.48, 4.38], [7.48, 4.65, 2.96]]}}, "density": {"method": "The volume that VASP's r²SCAN+rVV10 gave after the learned potential's quench.", "known_error": "It was 4% from the measured density (root mean square) in 45 oxide glasses and dense films.", "g_per_cm3": 4.06}, "thermal_conductivity": {"method": "Calculated by the harmonic theory of Allen and Feldman, in r²SCAN+rVV10 without spin, by our plane-wave PAW DFT code. That relaxed the cell's atoms again at its volume, to 0.003 eV/Å, and found its force constants by perturbation theory, at 500 eV and Γ. They were interpolated to 4×4×4 wavevectors, with the long-ranged forces of the Born charges. A mode's diffusivity sums its couplings to the others by the heat flux, and we gave that sum's delta function a Gaussian's standard deviation of 1.3 meV, which is four spacings of the lower half of the modes. The modes have Bose–Einstein statistics, and the structure is frozen at every temperature. Anharmonicity, the long free paths of sound waves, any electrons' heat and a film's interfaces are left out.", "known_error": "It usually reads low, and it failed its check on films. For about 55 bulk oxide glasses at room temperature, it gave a median 0.8 of the measured value, and 0.65 to 1.1 for eight in ten. About a quarter of those were measured as diffusivities, which we multiplied by our own heat capacities. For 19 oxide and nitride films the median was 0.8 too, but that range was 0.5 to 1.6, and it predicted the changes between one laboratory's films no better than assuming none. In–Zn and In–Ga–Zn oxides read 0.45 to 0.75, and no oxide of Hf or Zr could be checked. Other temperatures are nearly unchecked, and the cold values can be much lower still, as Si₃N₄'s was at 100 K.", "at_300_k_w_per_m_k": 0.714, "along_x_y_and_z_at_300_k_w_per_m_k": [0.692, 0.697, 0.753], "by_temperature_w_per_m_k": {"100 K": 0.405, "150 K": 0.53, "200 K": 0.613, "250 K": 0.671, "300 K": 0.714, "400 K": 0.772, "500 K": 0.807, "600 K": 0.83}}, "dielectric_response": {"method": "Perturbation theory in r²SCAN+rVV10 by our DFT code, on a shifted 2×2×2 mesh, with the ions' part from the harmonic modes at Γ. One soft mode can dominate that part in a cell.", "known_error": "These weren't themselves checked against measurements. In 356 oxide cells both constants were a median 2% above those of a method in VASP, whose static constant erred by about 25% against measured oxides. That one was 1.6 to 1.8 times too high for five of nine films with much La or Zr, and only 0.4 to 0.6 of the four highest measured constants, those of Nb₂O₅, SrTa₂O₆, LaLuO₃ and a bismuth borate.", "electronic_dielectric_constant": 3.09, "static_dielectric_constant": 11.6, "mean_born_charges_e": {"La": 4.04, "O": -1.96, "Si": 3.2, "Y": 3.68}}, "run_times": ["r²SCAN+rVV10 relaxation, perturbation theory with a field and Allen–Feldman sums in our DFT code (97 atoms): 492 s on 16 vCPUs (AMD EPYC)."]}